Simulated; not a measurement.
{"formula": "AsS2", "space_group": "C2/m", "property": "band gap", "method": {"name": "HSE06, without phonons or spin–orbit coupling, but for the values that name the coupling", "program": "dft", "known_error": "In our tests on 150 semiconductors to which it gave 1 to 4 eV, HSE06 missed the measured gap by 0.3 eV on average, and was up to about 1 eV too narrow in ionic ones."}, "notes": ["HSE06's band edges were sought on its k-mesh, at points where the ground state's bands lie at or near their edges, and where its own levels pointed to a narrower gap. So a place that symmetry doesn't fix is usually taken from those bands, and is only rough.", "Coordinates of k are in the reciprocal axes of the conventional cell."], "structure": {"cell": {"a": 14.67, "b": 3.686, "c": 11.421, "beta": 123.25}, "sites": [["As", "4i", 0.1286, 0, 0.4382], ["As", "4i", 0.1812, 0, 0.0598], ["S", "4i", 0.1718, 0, 0.8567], ["S", "4i", 0.2917, 0, 0.643], ["S", "4i", 0.4161, 0, 0.4415], ["S", "4i", 0.4691, 0, 0.0624]], "relaxed_in": "r²SCAN+rVV10", "starting_structure": "a guess, made by putting other elements into another crystal's structure, and relaxing or resizing it with learned potentials"}, "values": {"band_gap_eV": 1.65, "gap_type": "indirect", "valence_top_at": "near k = (1, 0.22, 0)", "conduction_bottom_at": "near k = (0.56, 0, −0.35)", "least_direct_gap_eV": 1.97, "least_direct_gap_at": "near k = (0.87, 0.22, −0.42)", "band_gap_with_spin_orbit_eV": 1.64}, "ground_state": {"method": "r²SCAN+rVV10", "program": "dft", "energy_above_hull_meV_per_atom": 59, "band_gap_eV": 1.19, "magnetic_order": "none"}, "notes_on_the_results": {"notes": ["The gap with spin–orbit coupling is HSE06's, less the 0.01 eV that the coupling takes from the gap in r²SCAN on this structure.", "The remaining notes are on the crystal's structure and ground state.", "Another structure of this formula, one from OQMD in space group C2, lies 44 meV per atom below the crystal.", "Another structure of this formula, one from the Materials Project in space group P2_1, whose strongest bonds, judged by their lengths, form chains, lies 41 meV per atom below the crystal."]}, "run_times": {"this_property": ["HSE06 single point with band energies (12 atoms, 81 k-points, bands at 10 k-points): 40 s on 16 vCPUs (AMD EPYC).", "r²SCAN single point, 2 runs (12 atoms): 5 s (36 k-points) and 13 s (144 k-points) on 4 vCPUs (AMD EPYC).", "r²SCAN single point with band energies (12 atoms, 36 k-points, bands at 85 k-points): 8 s on 16 vCPUs (AMD EPYC).", "r²SCAN single point with band energies, 4 runs (12 atoms, 36 k-points): from 9 s (bands at 17 k-points) to 12 s (bands at 44 k-points) on 4 vCPUs (AMD EPYC), summing to 45 s.", "r²SCAN+SOC single point with band energies (12 atoms, 36 k-points, with a search for the band edges over many further k-points): 17 s on 16 vCPUs (AMD EPYC).", "Together these used 22 vCPU-minutes.", "Of these, the runs added for a study of the band edges with spin–orbit coupling (methods run: r²SCAN, r²SCAN+SOC) used 11 vCPU-minutes.", "A calculation may also rest on runs that weren't added for it."]}}